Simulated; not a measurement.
{"formula": "In2BP3O12", "space_group": "P6_3/m", "property": "an insulator's quasiparticle gap, as photoemission measures it", "method": {"name": "G₀W₀, starting from the crystal as relaxed in r²SCAN", "program": "dft", "settings": {"start": "HSE06"}, "as_run": ["G₀W₀ from HSE06, by the DFT code, on the structure that r²SCAN relaxed in the DFT code, with the screening's full dependence on frequency and without spin–orbit coupling or phonons."], "by_quantity": ["band gap, least direct gap: G₀W₀ from HSE06"], "in_general": "One step of many-body perturbation theory corrects a starting functional's band edges for screened exchange and correlation. Excitons, phonons and spin–orbit coupling, which usually lower absorption edges, are left out. Started from r²SCAN it averaged 0.1 eV above 24 simple solids' measured gaps, and started from HSE06 0.3, scattering by 0.2. From r²SCAN, shallow filled d levels left gaps too narrow, by 1.4 eV in CuCl and 0.5 in ZnO, probably partly because our basis is incomplete. The DFT code calculates the quasiparticle levels. Our own scripts extrapolate them in plane waves and k-points, interpolate the corrections onto the crystal's denser bands, and for heavy atoms may estimate spin–orbit coupling from its effect in r²SCAN."}, "notes": ["G₀W₀ from HSE06, by the DFT code, on the structure that r²SCAN relaxed in the DFT code, with the screening's full dependence on frequency and without spin–orbit coupling or phonons."], "structure": {"cell": {"a": 8.205, "c": 7.8}, "sites": [["In", "4f", "1/3", "2/3", 0.0447], ["B", "2a", 0, 0, 0.25], ["P", "6h", 0.3501, 0.0417, 0.25], ["O", "6h", 0.0612, 0.1878, 0.25], ["O", "6h", 0.1244, 0.5131, 0.25], ["O", "12i", 0.1542, 0.735, 0.5866]], "relaxed_in": "r²SCAN", "starting_structure": "a measured one from the Crystallography Open Database"}, "values": {"band_gap_by_G₀W₀_from_HSE06_in_eV": 7.99, "least_direct_gap_by_G₀W₀_from_HSE06_in_eV": 7.99, "excess_of_the_least_direct_gap_over_the_band_gap_by_G₀W₀_from_HSE06_in_eV": 0}, "notes_on_the_results": {"notes": ["Band gap by G₀W₀: 7.99 eV, direct, at Γ. Other k-points, in another valley or along a flat band, lie so near an edge in energy that whether the gap is direct is too close to tell. Taken at face value, the valence band is 0.02 eV lower at a point near k = (0.3, 0, 0) than at Γ. Here k is in the reciprocal axes of the conventional cell.", "In HSE06, G₀W₀'s two edge states lie 6.06 eV apart. With bare exact exchange in place of HSE06's exchange and correlation they would lie 15.0 eV apart, so screening takes back 7.0 eV. The quasiparticles' weights Z are 0.82 at the top and 0.87 at the bottom.", "Convergence: 27 k-points, with the screening and the empty bands cut off at 100 eV, give an unconverged 7.55 eV. Extrapolating the mesh, from 8 and 27 points, changes that by −0.01 eV. Extrapolating the basis, by runs with harder PAW files and cutoffs of up to 260 eV on a coarser mesh, from r²SCAN, and by a remainder that is fitted to higher cutoffs in small cells, changes it by +0.45 eV. The numerical error is about ±0.08 eV, mostly from the basis.", "Spin–orbit coupling changes r²SCAN's gap by under 0.02 eV."], "on_the_method": {"caveats": ["The numerical error is about ±0.08 eV, mostly from the basis."], "uncertainty_of_the_calculation": {"band gap": "0.08 eV"}}}, "run_times": {"this_calculation": ["G₀W₀@HSE06 quasiparticle energies with their ground state (36 atoms, 2×2×2 k-mesh, 1,149 bands, 100 eV screening cutoff): 38 s on 16 vCPUs (AMD EPYC).", "G₀W₀@HSE06 quasiparticle energies with their ground state (36 atoms, 3×3×3 k-mesh, 1,149 bands, 100 eV screening cutoff): 71 s on 60 vCPUs (AMD EPYC).", "G₀W₀@r²SCAN quasiparticle energies with their ground state, 2 runs (36 atoms, 1 k-point): 12 s (1,149 bands, 100 eV screening cutoff) and 25 s (1,243 bands, 105 eV screening cutoff) on 4 vCPUs (AMD EPYC).", "G₀W₀@r²SCAN quasiparticle energies with their ground state (36 atoms, 1 k-point, 2,321 bands, 165 eV screening cutoff): 37 s on 16 vCPUs (AMD EPYC).", "G₀W₀@r²SCAN quasiparticle energies with their ground state (36 atoms, 1 k-point, 4,462 bands, 260 eV screening cutoff): 39 s on 60 vCPUs (AMD EPYC).", "r²SCAN single point with band energies (36 atoms, 3×3×3 k-mesh, bands at 5 k-points): 8 s on 4 vCPUs (AMD EPYC).", "r²SCAN+SOC single point with band energies (36 atoms, 3×3×3 k-mesh, with a search for the band edges over many further k-points): 37 s on 16 vCPUs (AMD EPYC).", "Together these used 2.4 vCPU-hours."]}}